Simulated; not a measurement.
{"formula": "La2MoO6", "space_group": "P2_1/c", "property": "elastic stiffness", "method": {"name": "r²SCAN, from the stresses under strains of about 1% with the atoms relaxed, at 0 K", "program": "dft", "known_error": "In our tests of r²SCAN on semiconductors and insulators without moments, the bulk modulus was typically 6% from the measured one (167 crystals), and the shear modulus 4%, mostly too high (57)."}, "notes": ["The constants are the independent ones, in Voigt's notation, with x along a and y in the plane of a and b.", "The first three moduli are a polycrystal's, as Hill's means of Reuss's and Voigt's bounds, and they give the sound speeds and the Debye temperature. The hydrostatic bulk modulus is a single crystal's, in the limit of zero pressure. The minimum conductivity is Cahill's estimate of what vibrations alone would carry in the same solid fully disordered, at high temperature, and isn't the crystal's.", "An elastically stable crystal can still have unstable vibrations.", "The remaining notes are on the crystal's structure and ground state.", "The gap in r²SCAN is typically 20 to 30% too narrow, by our tests."], "caution": "The crystal's structure or ground state is in some doubt; see the notes after the results.", "values": {"bulk_modulus_GPa": 77.0, "shear_modulus_GPa": 36.4, "young_modulus_GPa": 94.4, "poisson_ratio": 0.3, "elastically_stable": true, "elastic_constants_GPa": {"C11": 127, "C12": 74.1, "C13": 38.6, "C22": 165, "C23": 77.1, "C33": 87.6, "C44": 53.4, "C55": 33.9, "C66": 44.9, "C15": -4.0, "C25": -3.9, "C35": 3.9, "C46": 4.4}, "density_g_per_cm3": 5.78, "hydrostatic_bulk_modulus_GPa": 69.7, "bulk_modulus_bounds_GPa": [69.7, 84.3], "shear_modulus_bounds_GPa": [33.8, 39.1], "universal_anisotropy_index": 0.99, "bulk_over_shear_modulus": 2.11, "young_moduli_along_x_y_z_GPa": [93.1, 81.3, 50.3], "linear_compressibilities_along_x_y_z_per_TPa": [5.44, -1.07, 9.98], "longitudinal_sound_speed_km_per_s": 4.66, "transverse_sound_speed_km_per_s": 2.51, "mean_sound_speed_km_per_s": 2.8, "debye_temperature_K": 338, "minimum_lattice_thermal_conductivity_W_per_m_K": 0.89}, "structure": {"cell": {"a": 5.565, "b": 6.258, "c": 9.153, "beta": 122.11}, "sites": [["La", "4e", 0.2842, 0.0862, 0.7507], ["Mo", "2a", 0, 0, 0], ["O", "4e", 0.094, 0.059, 0.2286], ["O", "4e", 0.2082, 0.7357, 0.0747], ["O", "4e", 0.3372, 0.1481, 0.0482]], "relaxed_in": "r²SCAN", "starting_structure": "a calculated one from the Materials Project"}, "ground_state": {"method": "r²SCAN", "program": "dft", "energy_above_hull_meV_per_atom": 92, "magnetic_order": "none"}, "notes_on_the_results": {"notes": ["The remaining notes are on the crystal's structure and ground state.", "The crystal lies 92 meV per atom above another structure of this formula, one from the Materials Project in space group I4_1/acd."]}, "run_times": {"this_property": ["r²SCAN relaxation in a fixed cell for the elastic constants, 9 runs (18 atoms, 72 k-points): from 9 s (1 step) to 25 s (6 steps) on 16 vCPUs (AMD EPYC), summing to 2.6 min."]}}